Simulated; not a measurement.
{"formula": "Y2MoO3(SeO3)3", "space_group": "P-1", "property": "relaxed structure and formation energy", "method": {"name": "r²SCAN", "program": "dft", "known_error": "On oxides and halides in our tests, it missed measured formation enthalpies by 0.07 eV per atom and volumes by 1% on average. Its competing phases and elements may have used any of our builds. Put on one zero, their energies agreed within 0.13 meV per atom in nine of ten, but about one magnetic run in fifty ended in another state."}, "notes": ["A learned potential took the relaxation's first steps, and DFT finished it. No distortion of lower symmetry was looked for, except any that an order of spins or orbitals brings, so the crystal may be unstable against one.", "The hull is built from a list of measured and predicted phases of these elements, in the same method. Most of those were relaxed by a learned potential and then loosely by DFT, which in a few left the potential's cell as it was.", "In our tests the cohesive energies of 22 transition metals missed by 0.4 eV per atom on average, and a compound carries its elements' errors in proportion.", "A label such as Y1 counts that element's sites, in the structure's order.", "Our list of phases has no other structure of this formula, so none was compared.", "In a wide-gap oxide of Ti, V, Nb, Ta, Mo or W, the gap in r²SCAN is typically 0 to 15% below the measured edge of absorption, by our tests."], "structure": {"cell": {"a": 6.513, "b": 7.086, "c": 10.783, "alpha": 84.84, "beta": 73.19, "gamma": 86.46}, "sites": [["Y", "2i", 0.2027, 0.1825, 0.1686], ["Y", "2i", 0.2676, 0.3608, 0.4909], ["Mo", "2i", 0.2782, 0.1077, 0.7946], ["Se", "2i", 0.2026, 0.6604, 0.2167], ["Se", "2i", 0.2123, 0.8599, 0.5064], ["Se", "2i", 0.3424, 0.6368, 0.8578], ["O", "2i", 0.0402, 0.1916, 0.393], ["O", "2i", 0.0593, 0.8723, 0.1959], ["O", "2i", 0.0816, 0.6001, 0.3816], ["O", "2i", 0.1, 0.4996, 0.149], ["O", "2i", 0.1775, 0.8287, 0.8208], ["O", "2i", 0.2133, 0.1665, 0.9549], ["O", "2i", 0.2817, 0.0381, 0.5831], ["O", "2i", 0.3062, 0.3255, 0.7011], ["O", "2i", 0.3585, 0.662, 0.5403], ["O", "2i", 0.4269, 0.3453, 0.2706], ["O", "2i", 0.4499, 0.7282, 0.9617], ["O", "2i", 0.4533, 0.9752, 0.2323]], "relaxed_in": "r²SCAN", "before_relaxation": {"source": "a measured one from the Crystallography Open Database", "space_group": "P-1", "cell": {"a": 6.489, "b": 7.062, "c": 10.758, "alpha": 84.83, "beta": 73.02, "gamma": 86.55}, "sites": [["Y", "2i", 0.2019, 0.1833, 0.1686], ["Y", "2i", 0.2676, 0.3616, 0.4896], ["Mo", "2i", 0.2788, 0.1085, 0.7937], ["Se", "2i", 0.2027, 0.6613, 0.2162], ["Se", "2i", 0.2136, 0.8603, 0.5068], ["Se", "2i", 0.3411, 0.637, 0.8585], ["O", "2i", 0.0407, 0.1919, 0.3934], ["O", "2i", 0.0602, 0.8722, 0.1962], ["O", "2i", 0.0825, 0.6, 0.3815], ["O", "2i", 0.0988, 0.5014, 0.1483], ["O", "2i", 0.1763, 0.8271, 0.8219], ["O", "2i", 0.214, 0.1668, 0.9537], ["O", "2i", 0.2814, 0.0394, 0.5832], ["O", "2i", 0.3093, 0.3271, 0.7011], ["O", "2i", 0.359, 0.6632, 0.5404], ["O", "2i", 0.4273, 0.345, 0.2698], ["O", "2i", 0.4477, 0.7285, 0.9628], ["O", "2i", 0.4532, 0.9739, 0.2334]]}}, "values": {"formation_energy_eV_per_atom": -2.066, "energy_above_hull_meV_per_atom": 0, "cohesive_energy_eV_per_atom": 5.15, "band_gap_eV": 3.22, "gap_is_direct": false, "least_direct_gap_eV": 3.27, "density_g_per_cm3": 4.92, "volume_Å3_per_atom": 13.17, "magnetic_order": "none", "dimensions_of_bonding": 3, "is_polar": false, "nearest_neighbours_Å": {"Se–O": 1.67, "Mo–O": 1.74, "Y–O": 2.3}, "neighbours": {"Y1 and Y2": "8 O at 2.30 to 2.47 Å", "Mo": "6 O (3 at 1.74 to 1.76 and 3 at 2.09 to 2.37 Å) [MoO₆ octahedron, uneven bonds, angles 74 to 105°]", "Se1, Se2 and Se3": "3 O at 1.67 to 1.77 Å [SeO₃ trigonal pyramid]", "O1, O3, O9 and O10": "1 Se at 1.72 to 1.75 Å and 2 Y at 2.31 to 2.47 Å", "O2 and O5": "1 Se at 1.75 to 1.77 Å, 1 Mo at 2.09 to 2.17 Å and 1 Y at 2.40 to 2.45 Å", "O4 and O11": "1 Se at 1.67 Å and 1 Y at 2.31 to 2.38 Å", "O6, O8 and O12": "1 Mo at 1.74 to 1.76 Å and 1 Y at 2.30 to 2.34 Å", "O7": "1 Se at 1.72 Å, 1 Mo at 2.37 Å and 1 Y at 2.42 Å"}, "shortest_distances_of_other_pairs_Å": {"Y–Mo": 3.61, "Y–Y": 3.77}, "lowest_mixture_of_other_formulas": [{"formula": "Y2(SeO3)3", "space_group": "P-1", "share_of_atoms": 0.778, "formation_energy_eV_per_atom": -2.039, "structure_is_by_analogy": true}, {"formula": "MoO3", "space_group": "P2_1/c", "share_of_atoms": 0.222, "formation_energy_eV_per_atom": -2.069, "structure_is_from": "the Materials Project"}], "energy_above_that_mixture_meV_per_atom": -20}, "measured": ["Measured at 298 K: a = 6.489 Å, b = 7.062 Å, c = 10.758 Å, α = 84.83°, β = 73.02° and γ = 86.55° (Bang et al., Journal of Solid State Chemistry, 2013; COD 1562497). The relaxed volume is 1.0% larger. In the measured cell, the relaxed fractional coordinates put every atom within 0.03 Å of its measured place.", "Measured: volume 13.04 Å³/atom (298 K, diffraction)."], "notes_on_the_results": {"notes": ["Through its 8 O, Y1 shares edges with 1 Y, 1 Mo and 1 Se, and corners with 2 Mo and 4 Se. Through its 8 O, Y2 shares edges with 3 Y and 1 Mo, and corners with 7 Se. Through its 6 O, Mo shares edges with 2 Y, and corners with 2 Y and 3 Se. Through its 3 O, Se1 shares corners with 4 Y and 1 Mo. Through its 3 O, Se2 shares corners with 5 Y and 1 Mo. Through its 3 O, Se3 shares an edge with 1 Y, and corners with 2 Y and 1 Mo.", "The formation energy is relative to hcp Y (ferromagnetic in r²SCAN, unlike the real metal; the moments lower that metal by about 40 meV per Y atom), bcc Mo, trigonal Se and O₂ molecules.", "The MoO₃ in the mixture lies 28 meV per atom below a measured form, which is in space group Pnma (COD 9014987).", "The relaxed crystal is itself among the listed phases, one from the Materials Project, and the Materials Project or the COD lists a sample in its space group.", "No moments survive from a start with parallel spins.", "The band gap is indirect, from the zone-boundary point k = (0, 0.5, 0.5) to a point near k = (0.4, −0.23, 0). The least direct gap lies at a point near k = (−0.28, 0.3, 0.17). Here k is in the reciprocal axes of the conventional cell."]}, "run_times": {"relaxation_and_ground_state": ["The learned potential PET-MAD, first guess at the structure, which DFT may not use (36 atoms): 15 s on 4 vCPUs (Intel Xeon).", "r²SCAN single point, 2 runs (36 atoms): 13 s (24 k-points, spin-polarised) and 23 s (90 k-points) on 16 vCPUs (AMD EPYC).", "r²SCAN relaxation (36 atoms, 24 k-points, 7 steps): 17 s on 16 vCPUs (AMD EPYC).", "r²SCAN single point with band energies, 3 runs (36 atoms, 24 k-points): from 14 s (bands at 15 k-points) to 31 s (bands at 108 k-points) on 16 vCPUs (AMD EPYC), summing to 69 s.", "Together these used 34 vCPU-minutes."]}}